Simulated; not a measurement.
{"formula": "CaInSb", "space_group": "Cmcm", "property": "electric field gradients and quadrupole couplings", "method": {"name": "r²SCAN+rVV10", "program": "dft", "known_error": "In our tests on 74 crystals, 83 quadrupole couplings of various elements lay typically 10% from the measured ones, and within 25% four times in five, though small ones can be far off."}, "notes": ["The gradients are for atoms at rest. Vzz is the tensor's principal value of largest size. A coupling is the size of eQVzz/h, for the isotope's tabulated quadrupole moment Q (Stone, IAEA, INDC(NDS)-0833, 2021).", "Spin–orbit coupling is left out, which can move the gradients at and beside In and Sb. In our tests it moved some heavy elements' by next to nothing, and Bi's in Bi₂Se₃ by over half."], "caution": "Some of these results are doubtful; see the notes after them.", "structure": {"cell": {"a": 4.26, "b": 17.456, "c": 4.955}, "sites": [["Ca", "4c", 0, 0.1674, 0.25], ["In", "4c", 0, 0.9627, 0.25], ["Sb", "4c", 0, 0.349, 0.25]], "relaxed_in": "r²SCAN+rVV10", "starting_structure": "a calculated one from the Alexandria database"}, "values": {"sites": {"Ca": {"Vzz_1e21_V_per_m2": 0.67, "asymmetry": 0.41, "isotope": "43Ca", "quadrupole_coupling_size_MHz": 0.659, "highest_NQR_line_MHz": 0.139}, "In": {"Vzz_1e21_V_per_m2": 14.4, "asymmetry": 0.84, "isotope": "115In", "quadrupole_coupling_size_MHz": 268, "highest_NQR_line_MHz": 42.1}, "Sb": {"Vzz_1e21_V_per_m2": -16.1, "asymmetry": 0.13, "Vzz_axis": "along c", "isotope": "121Sb", "quadrupole_coupling_size_MHz": 212, "highest_NQR_line_MHz": 63.3}}}, "ground_state": {"method": "r²SCAN+rVV10", "program": "dft", "energy_above_hull_meV_per_atom": 0, "magnetic_order": "none"}, "notes_on_the_results": {"notes": ["By Löwdin's projections, Sb's p orbital along the axis of Vzz holds 1.49 electrons, and the two across it 1.23 each on average. These counts move charge from anions to cations, so they compare only between sites with like neighbours, and to about 0.03 electron. In our tests such counts followed large changes of a gradient, but not always those of about 10%.", "At Ca and In, a coarser mesh of k-points may change the gradient by up to a quarter, or by 0.04 × 10²¹ V/m² where it is small.", "Where the asymmetry is near 1, Vzz's sign and axis say little."]}, "run_times": {"this_property": ["r²SCAN+rVV10 single point with electric field gradients, 2 runs (6 atoms): 10 s (1,080 k-points) and 17 s (2,240 k-points) on 16 vCPUs (AMD EPYC).", "r²SCAN+rVV10 single point (6 atoms, 450 k-points): 29 s on 4 vCPUs (AMD EPYC).", "Together these used 9.1 vCPU-minutes."]}}